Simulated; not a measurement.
{"formula": "Pt6GaSn", "space_group": "I-42m", "property": "optical response and colour of a metal", "method": {"name": "r²SCAN", "program": "dft", "known_error": "In our tests on 21 metals, its reflectance near 633 nm missed the measured one by 4 percentage points in the median, but by 19 to 28 in copper, TiN and AuAl₂, and in an earlier test by 38 in VN."}, "notes": ["The spectrum is that of independent particles, without local fields or spin–orbit coupling. The free electrons' damping isn't calculated, but taken as 0.1 eV. The transitions between bands are smeared by 0.1 eV, and their lifetimes, which would smooth peaks and dips, are left out.", "A reflectance is a flat surface's at normal incidence, and the colour is that of its mirror reflection in daylight. They and ε are means over polarisations. The film is free-standing and has that mean ε, and the sunlight is AM1.5G. The sphere is far smaller than the wavelength, and a value for a range is a mean over photon energy.", "The lowest plasmon is taken as the first energy at which ε₁ rises through zero with an ε₂ under 2, or under 5 if that zero is sharp. The strongest peak of energy loss can lie far higher. Over 8 eV ε₁ often grazes zero, so the plasmon can be many eV wide, and another zero could have counted. Its energy hasn't been tested against measurement."], "caution": "The crystal's structure or ground state is in some doubt; see the notes after the results.", "values": {"unscreened_plasma_energy_of_free_electrons_eV": 2.89, "polarisation_of_plasmon_and_onset": "none, as they are those of the mean ε", "lowest_plasmon_eV": 22.88, "interband_onset_eV": null, "reflectance_percent": {"450 nm": 62, "550 nm": 64, "633 nm": 63, "650 nm": 62}, "permittivity_at_633_nm": {"ε1": 14, "ε2": 45}, "interband_ε2": {"0.5 eV": 13, "0.75 eV": 21, "1 eV": 26, "1.25 eV": 29, "1.5 eV": 33, "2 eV": 45, "3 eV": 17, "5 eV": 7.6}, "colour_CIELAB": {"L*": 84, "a*": -2, "b*": 1, "C*": 3}, "sunlight_absorbed_by_an_opaque_piece_percent": 41, "daylight_through_a_10_nm_film_percent": 10, "width_of_hyperbolic_range_eV": 0.0, "absorption_of_a_small_sphere_in_water_um2_per_um3": {"400 to 700 nm": 9.5, "700 to 1350 nm": 2.3}, "mean_interband_ε2_from_800_to_2500_nm": 25}, "structure": {"cell": {"a": 5.611, "c": 7.947}, "sites": [["Pt", "4c", 0, 0.5, 0], ["Pt", "8i", 0.2357, 0.2357, 0.2473], ["Ga", "2a", 0, 0, 0], ["Sn", "2b", 0, 0, 0.5]], "relaxed_in": "r²SCAN", "starting_structure": "a guess, made by putting other elements into another crystal's structure, and relaxing or resizing it with learned potentials"}, "ground_state": {"method": "r²SCAN", "program": "dft", "energy_above_hull_meV_per_atom": 14, "magnetic_order": "none"}, "notes_on_the_results": {"notes": ["The mean ε₁ first rises through zero at 0.43 eV, but with an ε₂ of 22 that is too damped to count as a plasmon. The lowest zero that is sharp, or has little loss, is the plasmon at 22.88 eV.", "Up to 8 eV, the mean ε₂ of the transitions between bands has a local peak of 45 at 2.0 eV. It is already over 1 at 0.3 eV, the lowest energy that is looked at, so no onset is given. A clear window, in which it stays under 1 just above the plasmon, is looked for only where the plasmon lies under 5 eV.", "The absorption of a small sphere of it in water has no strong, clear peak between 0.5 and 5 eV, but rises to 59 μm² per μm³ by 5 eV. The sphere's plasmon needs ε₁ near −3.5 and a small ε₂.", "From 5.01 eV to 5.15 eV, ε₁ is negative for one polarisation and positive for another, and that is the widest of several such stretches. But to count as hyperbolic it has to be larger in size than ε₂ in both, and no such range is 0.05 eV wide. Within that stretch it comes nearest at 5.03 eV, where ε is −0.12 + 7.7i across c and 0.09 + 7.6i along c.", "The remaining notes are on the crystal's structure and ground state.", "Another structure of this formula, one from Alexandria in space group P4/mmm, lies 11 meV per atom below the crystal."]}, "run_times": {"this_property": ["r²SCAN single point with independent-particle optics (8 atoms, 8×8×8 k-mesh, 137 bands, k·p interpolation between the k-points): 2.0 min on 4 vCPUs (Intel Xeon)."]}}